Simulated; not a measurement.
{"step": "Ir(C2H4)2(acac)* → Ir(C2H4)2* + acac*", "covered_by": "NH*, 9 in the cell, or 5.6 a nm²", "abbreviations": {"acac": "acetylacetonate, C5H7O2"}, "face": "Ir(111)", "about": "Part of a network of reactions for the thermal atomic layer deposition of Ir on itself. The slab was cut from the crystal at rev-vdW-DF2's lattice (a = 3.859 Å), and is 11.1 Å thick, with its lowest 67% of atoms held. In rev-vdW-DF2's tests of this slab with Cl, CO and an adatom, a finer k-mesh than the energies' moved an energy of adsorption by up to 0.02 eV (1.0%), a wider cell (where the site was the same) by 0.05 eV (2.3%), and more held layers by 0.06 eV (2.9%), where the percentages are of those energies' mean size.", "method": "Plane-wave PAW DFT in our DFT code. rev-vdW-DF2 made the structures and vibrations, from starts that learned potentials proposed, and r²SCAN+rVV10, optB88-vdW and RPBE are single points on those structures. optB88-vdW is close kin to rev-vdW-DF2, so their agreement shows little. RPBE has no dispersion, so it binds large fragments too weakly, to the slab and to each other. A star marks what is adsorbed. Energies are electronic, with no zero-point energy unless they say so. PET-MAD ran with D3 dispersion. The slab is Ir150, with its lowest 100 atoms held, in a cell of 1.61 nm² by 30 Å, with a dipole correction. Its k-mesh is 2×2 shifted for structures and 3×3 shifted for energies, which are extrapolated from a Gaussian smearing of 0.2 eV. Each energy had a search for lower electronic states. rev-vdW-DF2's also tested for a magnet, and the other methods have spin only where it found one. In a bond or a structure the slab's atoms are marked (s) and the layer's (l), and z is from the slab's highest atom under the layer alone. Atoms count as bonded within 1.22 times the sum of their covalent radii plus 0.1 Å, and hollows of different stacking aren't told apart. Wavenumbers are with the slab held still, so by the reduced mass the stretch of a bond to one of its atoms is too low, by up to about half where that atom is much the lighter. The layer is held still too, so the stretch of a heavy atom's bond to one of its light atoms can be several times too low. The layer's copies are spectators, and whatever the equation names is added to them. Every structure has that same count, which stay whole on the slab but are arranged anew, and its energy is taken against the layer alone, as its own search arranged it, which needn't be the lowest way. What is added can squeeze the spectators into the rest of a small cell, which can cost more than on a wide face at this coverage. Only a metal atom that is added, bare or in a complex, may bond to spectators, and not if one of its ligands is their like. Any other bond to one counts as another species, and so as another step. Whether such a layer would form, or last at a process's temperature, isn't tested here. Each reactant and product is at its lowest found, in a cell of its own with the whole layer. But Ir(C2H4)2(acac)* was sought by landing the free molecule, so a lower form may lie behind a barrier. A path may pass through such a form, and the values still count from the given one.", "the_layer_alone_in_rev-vdW-DF2": {"copies_by_their_bonds": {"N to 3 Ir": 9}}, "search": "The learned potential PET-MAD began 32 scans, tried tops in 128 further arrangements of the spectators, and refined the lowest. DFT tried 3 of its lowest paths, and a lower one may exist. Moves between sites, of the spectators too, are taken to be faster than the step.", "known_errors": ["Against 15 barriers of small molecules on Ru, Rh, Ir and NiAl, derived from measurements (three are those of functionals that match molecular beams, one of them RPBE), the mean absolute error was 0.41 eV (46% of the mean size) in rev-vdW-DF2, 0.50 (55%) in r²SCAN+rVV10, 0.35 (39%) in optB88-vdW and 0.16 (18%) in RPBE. On average rev-vdW-DF2 put the 7 from the gas 0.56 eV (77%) too low, the 5 splittings on the surface 0.29 eV (31%) too low and the 3 recombinations 0.28 eV (22%) too high. In rev-vdW-DF2, 29 differences between them of over 0.2 eV (0.87 on average) were 58% off, and 86% had the right sign. So rev-vdW-DF2 missed our pass mark (0.2 eV and 25%, with differences under 50% off and 85% right in sign). RPBE met it. Trends between faces are barely tested. No measured case had a halogen, a precursor or a large ligand, or was on Mo or a silicide.", "In all 26 whole reactions that were checked against tabulated enthalpies (of metal halides, carbonyls and RuO₄), all four methods put the way from the gaseous precursor to the film too far uphill, by a mean 1.6 to 1.9 eV a molecule (47% to 57% of the mean size). Their spread doesn't show this error, and how it's shared among the steps is unknown.", "That check is of clean faces. Among spectators only two values were checked, water's binding among O on Ru and CO's barrier to burning among O on Rh (with 0.44 of a layer, against the measured 0.5), and the mean absolute error was 0.18 eV (20% of the mean size) in rev-vdW-DF2, 0.33 (37%) in r²SCAN+rVV10, 0.18 (21%) in optB88-vdW and 0.27 (30%) in RPBE. These are too few for a pass.", "A lower arrangement may exist. A fragment that is no step's reactant has seldom had such a start.", "Of 161 random states and tops on covered faces, a search twice as long from another seed found one lower by over 0.1 eV for 29 (18%), by 1.12 eV at most, and only a higher one for 25. It found one for 1 of the 2 that had none.", "In 14 random cases with no spin in the narrower cells, VASP's r²SCAN+rVV10 gave the saddles' heights over their two ends within 0.008 eV of this program's on average (1.0% of their mean size), and 0.04 eV at worst."], "outcome": "The top is a saddle that was converged on DFT's forces, with a negative curvature along its mode. DFT relaxations from its two sides gave the structures before and after it. Those could stop at 0.05 eV/Å, so either may be a shelf and no true minimum.", "top_above_the_reactants_eV": {"covered": {"rev-vdW-DF2": 0.47, "r²SCAN+rVV10": 0.55, "optB88-vdW": 0.47, "RPBE": 0.31, "range": "0.24 eV, 53% of their mean size (0.08 eV without RPBE)"}, "clean": {"rev-vdW-DF2": 0.44, "r²SCAN+rVV10": 0.47, "optB88-vdW": 0.46, "RPBE": 0.32}}, "top_above_the_free_molecule_eV": {"covered": {"r²SCAN+rVV10": -1.49, "optB88-vdW": -0.94, "RPBE": 2.17, "signs": "differ, but only by RPBE's"}, "clean": {"rev-vdW-DF2": -2.04, "r²SCAN+rVV10": -2.59, "optB88-vdW": -2.02, "RPBE": 0.65}}, "rise_of_the_top_from_the_clean_face_eV": {"r²SCAN+rVV10": 1.1, "optB88-vdW": 1.08, "RPBE": 1.52, "signs": "agree"}, "entrance": "PET-MAD pressed the molecule through the layer onto the slab and lifted it off in several ways, and DFT relaxed only the highest point of the lowest one or two, with the height of its centre held and springs that keep its bonds from stretching far, which can raise it. A point whose layer then moved by over 0.8 Å is passed over, so the easiest way in may be lower. It lay 3.1 Å from the slab, and at -0.63 eV against the free molecule in rev-vdW-DF2. So no clear barrier over the gas was seen, but the potential may hide one further in.", "rates": {"about": "By transition-state theory, at kT/h over the highest in free energy of the top and the two sides, with no tunnelling, diffusion or count of equivalent paths. Where two fragments meet, a constant is per site, and is to be multiplied by both coverages. The adsorbate's atoms vibrate harmonically on a rigid slab, with imaginary modes and those under 50 cm⁻¹ raised to that, which understates the entropy of what is loosely bound. They leave out the layer's own vibrations and the entropy of its arrangements. The products apart have no energy here, so no rise to them is counted.", "°C": [200, 300, 400], "forward": {"rev-vdW-DF2_zero_point_change_to_the_top_eV": -0.06, "rev-vdW-DF2_prefactor_over_the_top_at_300_°C_per_s": "1.8e+13", "log10_rate_constant_per_s": {"rev-vdW-DF2": [8.9, 9.7, 10.3], "r²SCAN+rVV10": [8.0, 8.9, 9.6], "optB88-vdW": [8.8, 9.7, 10.2], "RPBE": [10.5, 11.1, 11.4], "range": [2.5, 2.2, 1.8], "range_without_RPBE": [0.9, 0.8, 0.7]}}, "from_the_gas": {"about": "Of an ideal gas that is trapped at every collision, and then either leaves or takes this step, on 15 sites a nm². It assumes a free way to where the path begins, which may be a ready hole in the layer, so the real chance may be orders of magnitude lower.", "collisions_per_site_and_s_at_10_Pa": [4300.0, 3900.0, 3600.0], "log10_chance_per_collision_if_the_way_in_is_free": {"rev-vdW-DF2": [0.0, -0.1, -0.7], "r²SCAN+rVV10": [0.0, 0.0, 0.0], "optB88-vdW": [0.0, 0.0, -0.4], "RPBE": [-30.4, -26.4, -23.5], "range": [30.4, 26.4, 23.5], "range_without_RPBE": [0.0, 0.1, 0.7]}}}, "in_rev-vdW-DF2": {"apart": {"Ir(C2H4)2(acac)*": "Ir to 2 Ir; C to 1 Ir (×2); O to 1 Ir"}, "along_the_path": {"before": {"eV_against_the_top_on_the_structures_mesh": -0.45, "parting_Ir1–O27_Å": 2.23, "bonded": "Ir to 2 Ir; C to 1 Ir (×2); O to 1 Ir"}, "top": {"eV_against_the_top_on_the_structures_mesh": 0.0, "parting_Ir1–O27_Å": 2.71, "bonded": "Ir to 2 Ir; C to 1 Ir (×2); O to 1 Ir"}, "after": {"eV_against_the_top_on_the_structures_mesh": -0.83, "parting_Ir1–O27_Å": 3.84, "bonded": "Ir to 3 Ir; C to 1 Ir (×2); O to 1 Ir"}}, "at_the_top": {"bonds_to_the_slab_Å": {"Ir1–Ir(s)": [2.6, 2.68], "C18–Ir(s)": [2.23], "O19–Ir(s)": [2.06], "C20–Ir(s)": [2.18]}, "own_bonds_Å": {"Ir1–C2": 2.14, "Ir1–C5": 2.15, "C2–C5": 1.42, "Ir1–C8": 2.12, "Ir1–C11": 2.13, "C8–C11": 1.43, "C14–C18": 1.52, "C18–O19": 1.37, "C18–C20": 1.51, "C20–C22": 1.47, "C22–C23": 1.52, "C22–O27": 1.25}, "bader_charge_e": -0.47, "bader_charges_e": {"Ir1": 0.47, "C2": -0.09, "C5": -0.08, "C8": -0.08, "C11": -0.11, "C14": 0.03, "C18": 0.51, "O19": -0.98, "C20": -0.12, "C22": 0.89, "C23": -0.01, "O27": -1.13}, "work_function_eV": {"the_layer_alone": 3.59, "with_it": 3.64}, "wavenumbers_cm-1": "49i 62 70 83 95 111 124 130 143 147 159 169 177 199 219 225 239 279 286 337 376 404 425 457 480 489 492 556 613 627 716 738 780 812 817 853 870 875 929 929 937 961 965 979 995 1000 1004 1095 1131 1162 1168 1168 1178 1190 1319 1324 1329 1397 1400 1408 1414 1420 1431 1456 1467 1545 2892 2933 2963 2971 2983 2986 2995 3006 3014 3017 3028 3047 3075 3093 3114", "to_the_nearest_spectators_Å": ["H25–H(l) 2.24", "H7–H(l) 2.27", "H21–N(l) 2.73"]}}, "notes": ["In RPBE the reactant lies above the free molecule at this structure, so barriers and rates from that state mean little there."], "doubts": ["Some of these results are doubtful; see the notes after them."], "notes_on_the_results": {"doubts": ["On PET-MAD 23 of 112 starts of Ir(C2H4)2(acac)* on the clean face broke up, so it may split as it lands. Its state is only the lowest that stayed whole."]}, "run_times": ["a search for a fragment's layers with the learned potential PET-MAD (200 atoms): 5,851 s on 16 vCPUs (AMD EPYC).", "anneals by molecular dynamics, and relaxations with a learned potential, and not DFT (168 atoms): 184 s on one shared H100.", "relaxations with a learned potential, and not DFT (168 atoms): 2 s on one shared H100.", "rev-vdW-DF2 relaxation of a slab in our DFT code, 5 runs (168 atoms): 186 to 295 s each on 16 vCPUs (AMD EPYC).", "a run of our DFT code that needed more memory, 3 runs (168 to 195 atoms): 270 to 315 s each on 16 vCPUs (AMD EPYC).", "rev-vdW-DF2 single point on a slab in our DFT code, with a search for lower electronic states, 3 runs (168 to 195 atoms): 838 to 1,170 s each on 32 vCPUs (AMD EPYC).", "a search for a fragment's poses with the learned potential PET-MAD (177 atoms): 3,212 s on 16 vCPUs (AMD EPYC).", "a search for a step's saddles with the learned potential PET-MAD, 2 runs (177 to 195 atoms): 4,193 to 5,552 s each on 16 vCPUs (AMD EPYC, Intel Xeon).", "a search for a fragment's poses among spectators with the learned potential PET-MAD (195 atoms): 2,622 s on 16 vCPUs (Intel Xeon).", "rev-vdW-DF2 search for a saddle and its ends in our DFT code, with the learned potential PET-MAD choosing the steps (195 atoms): 3,229 s on 16 vCPUs (AMD EPYC).", "r²SCAN+rVV10 single point on a slab in our DFT code, with a search for lower electronic states, 2 runs (168 to 195 atoms): 834 to 1,649 s each on 16 vCPUs (AMD EPYC, Intel Xeon).", "optB88-vdW single point on a slab in our DFT code, with a search for lower electronic states, 2 runs (168 to 195 atoms): 304 to 531 s each on 16 vCPUs (AMD EPYC, Intel Xeon).", "RPBE single point on a slab in our DFT code, with a search for lower electronic states, 2 runs (168 to 195 atoms): 168 to 351 s each on 16 vCPUs (AMD EPYC, Intel Xeon).", "rev-vdW-DF2 single point on a slab in our DFT code, with a search for lower electronic states (168 atoms): 190 s on 16 vCPUs (Intel Xeon).", "rev-vdW-DF2 force constants of an adsorbate by finite differences in our DFT code, 5 runs (195 atoms): 1,848 to 5,343 s each on 16 vCPUs (AMD EPYC, Intel Xeon)."]}